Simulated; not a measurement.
{"formula": "LiLa2CuO2Te2", "space_group": "P-4m2", "property": "band gap", "method": {"name": "HSE06, without phonons or spin–orbit coupling, but for the values that name the coupling", "program": "dft", "known_error": "In our tests on 80 compounds of Cu or Ag, HSE06 missed the measured gap by 0.35 eV on average, and was usually too narrow."}, "notes": ["HSE06's band edges were sought on its k-mesh, at points where the ground state's bands lie at or near their edges, and where its own levels pointed to a narrower gap. So a place that symmetry doesn't fix is usually taken from those bands, and is only rough.", "The change that spin–orbit coupling makes to the gap is from HSE06 made self-consistent with it.", "Coordinates of k are in the reciprocal axes of the conventional cell."], "values": {"band_gap_eV": 2.68, "gap_type": "indirect", "valence_top_at": "Γ", "conduction_bottom_at": "near k = (0.48, 0.32, 0)", "least_direct_gap_eV": 2.74, "least_direct_gap_at": "Γ", "band_gap_with_spin_orbit_eV": 2.4, "least_direct_gap_with_spin_orbit_eV": 2.5}, "structure": {"cell": {"a": 4.206, "c": 9.451}, "sites": [["Li", "1a", 0, 0, 0], ["La", "2g", 0, 0.5, 0.3764], ["Cu", "1b", 0.5, 0.5, 0], ["O", "1c", 0.5, 0.5, 0.5], ["O", "1d", 0, 0, 0.5], ["Te", "2g", 0, 0.5, 0.8255]], "relaxed_in": "r²SCAN", "starting_structure": "a calculated one from the Open Quantum Materials Database"}, "ground_state": {"method": "r²SCAN", "program": "dft", "energy_above_hull_meV_per_atom": 0, "band_gap_eV": 2.05, "band_gap_with_spin_orbit_eV": 1.87, "magnetic_order": "none"}, "run_times": {"this_property": ["HSE06 single point with band energies, 2 runs (8 atoms): 10 s (32 k-points, bands at 2 k-points) and 16 s (64 k-points, bands at 1 k-point) on 16 vCPUs (Intel Xeon).", "HSE06+SOC single point with band energies (8 atoms, 32 k-points, bands at 2 k-points): 74 s on 16 vCPUs (Intel Xeon).", "Together these used 27 vCPU-minutes."]}}